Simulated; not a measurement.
{"formula": "Y3S2", "space_group": "R-3m", "property": "optical response and colour of a metal", "method": {"name": "r²SCAN", "program": "dft", "known_error": "In our tests on 21 metals, its reflectance near 633 nm missed the measured one by 4 percentage points in the median, but by 19 to 28 in copper, TiN and AuAl₂, and in an earlier test by 38 in VN."}, "notes": ["The spectrum is that of independent particles, without local fields or spin–orbit coupling. The free electrons' damping isn't calculated, but taken as 0.1 eV. The transitions between bands are smeared by 0.1 eV, and their lifetimes, which would smooth peaks and dips, are left out.", "A reflectance is a flat surface's at normal incidence, and the colour is that of its mirror reflection in daylight. They and ε are means over polarisations. The film is free-standing and has that mean ε, and the sunlight is AM1.5G. The sphere is far smaller than the wavelength, and a value for a range is a mean over photon energy.", "These are the figures of the magnetic order that is given, and can change much with that order. The plasma energy and colour can be far off if the moments are false.", "The lowest plasmon is taken as the first energy at which ε₁ rises through zero with an ε₂ under 2, or under 5 if that zero is sharp. The strongest peak of energy loss can lie far higher. Over 8 eV ε₁ often grazes zero, so the plasmon can be many eV wide, and another zero could have counted. Its energy hasn't been tested against measurement.", "The remaining notes are on the crystal's structure and ground state.", "r²SCAN can give a metal moments that are too large, or that the real one lacks, and can choose the wrong order."], "structure": {"cell": {"a": 3.83, "c": 28.496}, "sites": [["Y", "3a", 0, 0, 0], ["Y", "6c", 0, 0, 0.2172], ["S", "6c", 0, 0, 0.3906]], "relaxed_in": "r²SCAN", "starting_structure": "a calculated one from the Alexandria database"}, "values": {"unscreened_plasma_energy_of_free_electrons_eV": 2.95, "polarisation_of_plasmon_and_onset": "none, as they are those of the mean ε", "lowest_plasmon_eV": 12.94, "interband_onset_eV": null, "reflectance_percent": {"450 nm": 37, "550 nm": 52, "633 nm": 55, "650 nm": 55}, "permittivity_at_633_nm": {"ε1": -4.5, "ε2": 11}, "interband_ε2": {"0.5 eV": 39, "0.75 eV": 31, "1 eV": 32, "1.25 eV": 22, "1.5 eV": 15, "2 eV": 10, "3 eV": 4.0, "5 eV": 4.0}, "plasmonic_quality_−ε1/ε2_at_633_nm": 0.43, "colour_CIELAB": {"L*": 77, "a*": -1, "b*": 17, "C*": 17}, "sunlight_absorbed_by_an_opaque_piece_percent": 46, "daylight_through_a_10_nm_film_percent": 48, "width_of_hyperbolic_range_eV": 0.0, "absorption_of_a_small_sphere_in_water_um2_per_um3": {"400 to 700 nm": 37, "700 to 1350 nm": 7.8}, "mean_interband_ε2_from_800_to_2500_nm": 27}, "ground_state": {"method": "r²SCAN", "program": "dft", "energy_above_hull_meV_per_atom": 0, "magnetic_order": "ferromagnetic", "kind_of_order_is_decided_in_this_method": false}, "notes_on_the_results": {"notes": ["The free electrons' plasma energy is 2.95 eV (2.9 across c and 3.0 along c). The mean ε₁ first rises through zero at 3.03 eV, but with an ε₂ of 4.0 that is too damped to count as a plasmon. With such a loss a zero counts only if its width is under a fifth of its energy, and this one's width is 1.57 eV. The lowest zero that is sharp, or has little loss, is the plasmon at 12.94 eV.", "Up to 8 eV, the mean ε₂ of the transitions between bands has a local peak of 5.9 at 6.3 eV. It is already over 1 at 0.3 eV, the lowest energy that is looked at, so no onset is given. A clear window, in which it stays under 1 just above the plasmon, is looked for only where the plasmon lies under 5 eV.", "At 633 nm, by axis, ε is −3.0 + 11i across c and −7.5 + 9.1i along c. Depending on the polarisation, it reflects 51% across c and 63% along c, a contrast of 12 points.", "Between 0.5 and 5 eV, a small sphere of it in water absorbs with its most prominent peak at 2.84 eV, where its cross-section for each volume is 47 μm² per μm³ and ε is −0.64 + 2.9i for the polarisation that absorbs most. The sphere's plasmon needs ε₁ near −3.5 and a small ε₂.", "From 0.75 eV to 0.99 eV, ε₁ is negative for one polarisation and positive for another, and that is the widest of several such stretches. But to count as hyperbolic it has to be larger in size than ε₂ in both, and no such range is 0.05 eV wide. Within that stretch it comes nearest at 0.88 eV, where ε is 2.4 + 30i across c and −5.1 + 36i along c."]}, "run_times": {"this_property": ["r²SCAN single point with independent-particle optics (5 atoms, 784 k-points, 50 empty bands, k·p interpolation between the k-points, spin-polarised): 15 min on 4 vCPUs (AMD EPYC)."]}}